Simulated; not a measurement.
{"formula": "HfZrO4", "space_group": "P2_1", "property": "core-level shift in X-ray photoemission", "of": {"line": "Hf 4f", "reference": "hafnium, in space group 194"}, "method": {"name": "r²SCAN without spin–orbit coupling, with a core electron taken out of one atom in a supercell of 48 atoms, and the valence electrons relaxed (ΔSCF). Our own script subtracts the reference crystal's result", "program": "VASP 6.6.1, with our DFT code and pydefect 0.10.1 for a charged supercell's images", "known_error": "In our tests on 16 lines of oxides with a gap, 11 shifts were 0.4 to 1.5 eV above the measured ones, by 1.1 on average, and the others, which were Ti's and those of the narrow-gap Bi₂O₂Se, were up to 0.8 below them."}, "notes": ["The hole leaves the supercell charged. The screening part includes a correction of +0.52 eV for its periodic images, with the electrons' permittivity of 4.8 to 5.0 that our DFT code gives in r²SCAN.", "Counted from the valence band's top, as the known error's measurements of such crystals are too, a shift tells as much of that top as of the atom's charge. Counted from the Fermi level, as most spectra are, the line would lie higher by up to that top's real distance from the conduction band. The top is r²SCAN's, whose error differs between kinds of state, so a small shift between two crystals with unlike tops may be the functional's.", "A positive shift is a higher binding energy than the reference's. The initial-state part is from the level's depth in the ground state, and the screening part is positive where the hole is screened less well than in the reference. Satellites, vibrations and surfaces are left out.", "The level's depth is from the crystal's own cell, and the screening part from two runs of the supercell with the same settings, with the hole and without. There the hole's atom is a species of its own, and the others may have softer PAW files.", "The reference was calculated at its measured structure.", "The remaining notes are on the crystal's structure and ground state.", "The gap in r²SCAN is typically 20 to 30% too narrow, by our tests."], "values": {"binding_energy_from_the_valence_band_top_eV": 14.32, "binding_energy_shift_eV": 0.12, "initial_state_part_eV": -1.77, "screening_part_eV": 1.89, "counted_from": "the valence band's top", "reference_counted_from": "the Fermi level"}, "structure": {"cell": {"a": 5.051, "b": 5.078, "c": 5.267, "beta": 90.03}, "sites": [["Hf", "2a", 0.2324, 0, 0.032], ["Zr", "2a", 0.2341, 0.5011, 0.4687], ["O", "2a", 0.0367, 0.2498, 0.7327], ["O", "2a", 0.0386, 0.7501, 0.7709], ["O", "2a", 0.428, 0.1387, 0.3662], ["O", "2a", 0.4338, 0.6433, 0.133]], "relaxed_in": "r²SCAN", "starting_structure": "an ordered model of a disordered alloy, made by putting other elements into a structure from the Materials Project or the Crystallography Open Database and relaxing it with the learned potential PET-OMat"}, "ground_state": {"method": "r²SCAN", "program": "our DFT code", "energy_above_hull_meV_per_atom": 19, "magnetic_order": "none"}, "run_times": {"this_property": ["Our DFT code, r²SCAN DFPT permittivity and Born charges with their ground state (12 atoms, 90 k-points, 90-point k-mesh for the density and further k-points of its own for the field's response): 8 s on 16 vCPUs (AMD EPYC).", "pydefect, image-charge correction: 2 s on 4 vCPUs (AMD EPYC).", "Its runs, timed or not, include those on its reference."]}}